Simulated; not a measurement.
{"formula": "Sr3Ag8In3", "space_group": "Immm", "property": "optical response and colour of a metal", "method": {"name": "r²SCAN", "program": "dft", "known_error": "In our tests on 21 metals, its reflectance near 633 nm missed the measured one by 4 percentage points in the median, but by 19 to 28 in copper, TiN and AuAl₂, and in an earlier test by 38 in VN."}, "notes": ["The spectrum is that of independent particles, without local fields or spin–orbit coupling. The free electrons' damping isn't calculated, but taken as 0.1 eV. The transitions between bands are smeared by 0.1 eV, and their lifetimes, which would smooth peaks and dips, are left out.", "A reflectance is a flat surface's at normal incidence, and the colour is that of its mirror reflection in daylight. They and ε are means over polarisations. The film is free-standing and has that mean ε, and the sunlight is AM1.5G. The sphere is far smaller than the wavelength, and a value for a range is a mean over photon energy.", "r²SCAN puts the filled d bands of Ag too high, so any transitions from them begin too low, in a true metal by some tenths of an eV.", "The lowest plasmon is taken as the first energy at which ε₁ rises through zero with an ε₂ under 2, or under 5 if that zero is sharp. The strongest peak of energy loss can lie far higher. Over 8 eV ε₁ often grazes zero, so the plasmon can be many eV wide, and another zero could have counted. Its energy hasn't been tested against measurement."], "values": {"unscreened_plasma_energy_of_free_electrons_eV": 4.23, "least_unscreened_plasma_energy_over_polarisations_eV": 4.07, "polarisation_of_plasmon_and_onset": "none, as they are those of the mean ε", "lowest_plasmon_eV": 8.8, "interband_onset_eV": null, "reflectance_percent": {"450 nm": 69, "550 nm": 74, "633 nm": 73, "650 nm": 74}, "permittivity_at_633_nm": {"ε1": -15, "ε2": 13}, "interband_ε2": {"0.5 eV": 92, "0.75 eV": 63, "1 eV": 45, "1.25 eV": 36, "1.5 eV": 21, "2 eV": 12, "3 eV": 4.5, "5 eV": 3.5}, "plasmonic_quality_−ε1/ε2_at_633_nm": 1.1, "colour_CIELAB": {"L*": 89, "a*": -1, "b*": 4, "C*": 4}, "sunlight_absorbed_by_an_opaque_piece_percent": 25, "daylight_through_a_10_nm_film_percent": 34, "width_of_hyperbolic_range_eV": 0.0, "absorption_of_a_small_sphere_in_water_um2_per_um3": {"400 to 700 nm": 25, "700 to 1350 nm": 3.2}, "mean_interband_ε2_from_800_to_2500_nm": 49}, "structure": {"cell": {"a": 4.757, "b": 9.932, "c": 14.21}, "sites": [["Sr", "2a", 0, 0, 0], ["Sr", "4i", 0, 0, 0.2981], ["Ag", "8l", 0, 0.2831, 0.1366], ["Ag", "8l", 0, 0.3594, 0.3308], ["In", "2d", 0.5, 0, 0.5], ["In", "4h", 0, 0.2125, 0.5]], "relaxed_in": "r²SCAN", "starting_structure": "a calculated one from the Alexandria database"}, "ground_state": {"method": "r²SCAN", "program": "dft", "energy_above_hull_meV_per_atom": 59, "magnetic_order": "none"}, "notes_on_the_results": {"notes": ["The free electrons' plasma energy is 4.23 eV (4.5 along a, 4.1 along b and 4.1 along c). With the transitions between bands, the lowest plasmon lies at 8.80 eV, where the mean ε₁ rises through zero and ε₂, with the free electrons' part, is 1.3. By axis, the lowest plasmons are: none under 8 eV (a zero at 5.03 eV is too damped) along a, 7.20 eV along b and none under 8 eV along c.", "Up to 8 eV, the mean ε₂ of the transitions between bands has a local peak of 3.7 at 5.2 eV. It is already over 1 at 0.3 eV, the lowest energy that is looked at, so no onset is given. A clear window, in which it stays under 1 just above the plasmon, is looked for only where the plasmon lies under 5 eV.", "At 633 nm, depending on the polarisation, it reflects 75% along a, 74% along b and 71% along c, a contrast of 4 points.", "Between 0.5 and 5 eV, a small sphere of it in water absorbs with its most prominent peak at 3.74 eV, where its cross-section for each volume is 130 μm² per μm³ and ε is −3.0 + 2.5i for the polarisation that absorbs most. The sphere's plasmon needs ε₁ near −3.5 and a small ε₂.", "From 7.20 eV to 8 eV, the highest that is looked at, ε₁ is negative for one polarisation and positive for another. But to count as hyperbolic it has to be larger in size than ε₂ in both, and no such range is 0.05 eV wide. Within that stretch it comes nearest at 7.99 eV, where ε is −0.12 + 1.6i along a, 0.12 + 1.9i along b and −0.29 + 1.4i along c.", "The remaining notes are on the crystal's structure and ground state.", "Another structure of this formula, one from Alexandria in space group C2/m, lies 28 meV per atom below the crystal."]}, "run_times": {"this_property": ["r²SCAN single point with independent-particle optics (14 atoms, 189 k-points, 222 bands, k·p interpolation between the k-points): 6.5 min on 4 vCPUs (Intel Xeon)."]}}